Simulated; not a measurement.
{"material": "amorphous SiO₂/largely crystalline HfO₂ with an oxide layer of 50% Dy and 50% Ra", "family": "dipole layers between amorphous silica and largely crystalline hafnia", "design": {"dopant": "Dy", "codopant": "Ra", "share": 50}, "added_cations_1e14_per_cm2": {"Dy": 3.63, "Ra": 3.63}, "method": "Learned potentials made this structure. NEP89 quenched the two films, and PET-MAD relaxed them, and then, with every mass set to 25 u, melted the middle of the stack at 5000 K, held it at 3200 K for 4.5 ps, cooled it to 1400 K in 9 ps and then to 100 K, and relaxed it. r²SCAN in our DFT code at 500 eV (PAW, Γ point, dipole correction) then relaxed it for up to 12 steps, towards 0.12 eV/Å. Atoms tagged 0 stayed where the potentials put them, and those tagged 2 moved as one body. The undoped stacks' and crystalline oxides' values were calculated beforehand in our DFT code, with the same PAW files. A threshold shift is the vacuum step of a blank, which is the same stack with a layer of HfO₂, less this stack's. The learned potential is poor for open 4f shells, so it melted Y in place of Dy, and only the DFT relaxation tells the two apart. There Dy is trivalent, with its 4f electrons held in the core, so their levels are left out of the gap.", "check_against_measurements": "This method missed its check: for six elements, differences between mean shifts were 0.32 V off, where 0.25 was allowed and predicting no change gives 0.44. That supports a large change's direction, and not its size. The other quantities are unchecked. Measured with Dy alone, in other stacks: about −0.25 V from a 1 nm cap, of which an unknown share reached the interface (Van Elshocht et al., Journal of Vacuum Science and Technology B 27, 209, 2009). No measured shift was compared for Ra.", "limits": "There is no silicon channel, gate metal or fixed charge, and the layer was put at the interface by hand. The potentials have no explicit long-range electrostatics. PET-MAD's energies favour large dipoles more than r²SCAN's do, so it probably exaggerates differences between layers. The slab's free faces can set its gap. The melt's height is fixed by an assumed volume for each oxide, which the added thickness mostly repeats.", "note": "This is one small glass. Its step scatters from glass to glass by 0.6 to 1.2 V, depending on the layer, so only the mean of many is a prediction. A state's shares are as our DFT code divides it among the atoms, and another division would give other shares.", "caution": "Some of these results are doubtful; see the notes after them.", "zero_of_the_shifts": "The blank only adds HfO₂ to HfO₂, which should shift nothing, yet its vacuum step lies 0.26 ± 0.05 V from that of the stack with no layer, for an unknown cause. So the zero of these shifts is unsure by about that much, and those from the blank were mostly more negative than the measured ones.", "threshold_shift_of_all_cells_V": {"mean": -0.805, "standard_error": 0.084, "cells": 126, "mean_from_the_stack_with_no_layer": -0.534}, "r2SCAN": {"vacuum_step_hafnia_less_silica_eV": -0.203, "slab_gap_eV": 4.208, "highest_filled_state_shares": {"Si": 0.0, "O": 0.95, "Hf": 0.05, "Dy": 0.0, "Ra": 0.0}, "lowest_empty_state_shares": {"Si": 0.25, "O": 0.66, "Hf": 0.02, "Dy": 0.01, "Ra": 0.06}, "threshold_shift_V": -1.038, "largest_force_left_eV_per_angstrom": 0.061, "dopants": {"Dy": {"effective_coordination_number": 4.79, "oxygen_bond_angstrom": 2.226, "share_of_its_oxygens_on_Si": 0.65, "share_of_its_oxygens_on_Hf": 0.41}, "Ra": {"effective_coordination_number": 5.89, "oxygen_bond_angstrom": 2.802, "share_of_its_oxygens_on_Si": 0.52, "share_of_its_oxygens_on_Hf": 0.48}}, "Si_O_Si_bridges": 41, "oxygens_on_one_Si": 14, "O_O_bonds": 0}, "structure_from_the_learned_potentials": {"cell_angstrom": [10.5, 10.5, 30.0], "elements": "Si Si O O O O Si Si O Si Si Si O O Si O O O O O Si Si Si O Si Si O O Si Si O Si O O O O O Si Si O O O O O O O O O O O Si O Si O O O Si O O O Si O O O O O O O O Si Si O O O O O Hf Hf Hf O O O Hf O O O O O Hf O Hf O Hf O O O O Hf O O Hf O Hf Hf Hf O O Hf Hf O Hf O O O O O Hf O O O O O Hf Hf Hf O Hf O Hf O O O O O O Hf O O O O O Hf O Hf O O O O O O O O Dy Ra O Ra Dy O Dy Ra Dy Ra", "tags": "111011101000100000101010100111110001000011100110010010100101111001100101112111111212122221212121122212221112112222121112212121122211112222221121111111111111111111", "positions_angstrom": [[1.798, 0.955, 12.25], [7.982, 1.178, 9.379], [2.141, 5.777, 9.815], [2.651, 1.291, 7.431], [3.994, 8.076, 14.003], [2.149, 9.649, 16.881], [4.618, 8.481, 12.574], [8.625, 1.405, 6.322], [10.021, 1.656, 15.462], [2.862, 2.906, 7.362], [1.826, 6.92, 8.714], [10.411, 3.842, 6.272], [3.575, 8.586, 11.291], [6.499, 3.457, 7.595], [7.624, 4.631, 7.639], [4.256, 3.054, 6.44], [7.015, 5.874, 6.815], [8.949, 10.359, 5.899], [10.114, 7.289, 15.909], [7.37, 8.236, 5.773], [8.617, 1.431, 14.685], [3.783, 0.12, 7.469], [3.444, 4.803, 9.937], [3.461, 9.398, 6.437], [9.186, 6.109, 16.488], [7.291, 8.768, 8.98], [8.755, 1.414, 7.965], [9.458, 4.866, 15.438], [9.51, 2.012, 11.728], [7.672, 3.954, 10.473], [8.714, 1.514, 13.049], [6.05, 6.441, 10.725], [2.096, 7.242, 5.568], [6.136, 8.044, 8.089], [7.091, 1.838, 5.835], [3.156, 4.159, 14.168], [9.135, 4.276, 7.185], [0.604, 6.722, 6.056], [6.324, 7.329, 6.626], [3.176, 3.6, 8.82], [3.092, 1.895, 12.64], [1.469, 0.045, 13.526], [7.124, 2.48, 9.965], [7.843, 4.937, 9.203], [9.776, 2.42, 5.69], [7.104, 7.649, 10.231], [1.662, 8.363, 9.488], [1.421, 3.504, 6.855], [3.222, 7.095, 7.891], [8.969, 3.537, 11.375], [3.409, 7.758, 6.413], [8.639, 8.682, 8.02], [6.865, 3.08, 16.399], [4.869, 7.239, 5.904], [5.511, 9.804, 12.677], [10.0, 7.893, 5.791], [8.78, 8.806, 6.372], [2.052, 0.15, 10.86], [7.026, 10.352, 9.227], [6.834, 5.08, 11.349], [3.736, 3.412, 12.832], [5.475, 7.089, 12.111], [3.404, 4.234, 11.451], [5.224, 0.85, 7.244], [3.758, 9.966, 8.93], [0.59, 2.032, 11.952], [4.852, 5.724, 9.831], [0.204, 5.249, 5.435], [0.657, 6.54, 7.673], [2.778, 9.397, 10.125], [5.748, 2.313, 6.723], [9.124, 0.993, 10.52], [3.689, 3.956, 18.668], [3.446, 0.673, 18.806], [7.928, 2.43, 24.56], [9.012, 2.655, 20.085], [7.555, 6.096, 18.933], [4.968, 4.185, 20.349], [4.791, 7.618, 20.403], [7.625, 6.539, 16.751], [2.469, 5.6, 16.869], [2.678, 5.934, 24.553], [10.175, 7.691, 20.423], [10.37, 2.433, 24.502], [0.86, 0.722, 18.869], [7.93, 5.928, 24.555], [2.672, 9.434, 24.557], [10.324, 7.685, 22.546], [9.075, 7.682, 24.132], [0.993, 7.675, 18.845], [6.488, 9.43, 23.032], [0.966, 2.409, 20.883], [9.076, 0.679, 24.134], [0.988, 5.97, 20.823], [7.601, 4.176, 22.743], [3.7, 2.438, 20.666], [8.978, 9.467, 20.929], [3.822, 0.681, 24.133], [5.074, 0.68, 22.548], [7.603, 0.677, 22.746], [2.294, 2.376, 19.168], [5.075, 7.679, 22.546], [3.822, 7.683, 24.129], [3.824, 4.182, 24.134], [10.086, 0.738, 20.42], [6.128, 9.351, 21.02], [5.924, 4.336, 16.034], [1.238, 5.935, 23.026], [7.511, 9.377, 19.598], [6.195, 5.988, 20.833], [6.488, 5.929, 23.031], [7.602, 7.681, 22.744], [5.074, 4.18, 22.549], [10.326, 0.681, 22.547], [0.965, 9.449, 20.773], [10.371, 5.934, 24.5], [2.291, 6.023, 18.847], [6.132, 0.344, 19.029], [3.649, 9.38, 20.589], [2.352, 7.685, 22.738], [2.353, 0.684, 22.741], [6.251, 7.773, 18.929], [6.487, 2.427, 23.033], [7.261, 2.154, 18.997], [1.236, 9.434, 23.027], [6.228, 2.348, 20.792], [4.719, 0.633, 20.478], [10.366, 9.434, 24.502], [1.239, 2.433, 23.029], [2.677, 2.434, 24.558], [8.609, 0.48, 18.874], [8.921, 5.88, 20.464], [5.951, 2.085, 17.266], [6.578, 4.253, 19.006], [5.113, 9.43, 24.5], [9.075, 4.178, 24.13], [5.119, 2.43, 24.506], [5.121, 5.934, 24.506], [7.924, 9.43, 24.565], [2.353, 4.183, 22.743], [3.521, 7.751, 18.667], [10.205, 4.278, 20.462], [10.325, 4.179, 22.544], [2.241, 9.433, 19.019], [1.014, 4.093, 18.901], [9.459, 5.396, 17.962], [8.786, 7.945, 18.886], [7.749, 0.13, 15.071], [1.998, 2.524, 16.909], [3.69, 5.859, 20.376], [4.258, 1.001, 15.211], [7.433, 2.615, 14.9], [10.374, 3.49, 16.901], [1.887, 6.677, 14.515], [8.237, 3.011, 17.304], [6.952, 5.534, 14.043], [5.768, 1.134, 13.712], [5.32, 3.151, 13.0], [3.76, 3.841, 16.438], [9.783, 9.601, 16.77], [2.146, 0.792, 15.481], [5.096, 9.476, 16.638]]}, "structure_after_r2SCAN": {"cell_angstrom": [10.5, 10.5, 30.0], "elements": "Si Si O O O O Si Si O Si Si Si O O Si O O O O O Si Si Si O Si Si O O Si Si O Si O O O O O Si Si O O O O O O O O O O O Si O Si O O O Si O O O Si O O O O O O O O Si Si O O O O O Hf Hf Hf O O O Hf O O O O O Hf O Hf O Hf O O O O Hf O O Hf O Hf Hf Hf O O Hf Hf O Hf O O O O O Hf O O O O O Hf Hf Hf O Hf O Hf O O O O O O Hf O O O O O Hf O Hf O O O O O O O O Dy Ra O Ra Dy O Dy Ra Dy Ra", "tags": "111011101000100000101010100111110001000011100110010010100101111001100101112111111212122221212121122212221112112222121112212121122211112222221121111111111111111111", "positions_angstrom": [[1.787, 0.962, 12.149], [7.985, 1.175, 9.381], [2.142, 5.764, 9.793], [2.651, 1.291, 7.431], [3.912, 7.94, 13.932], [2.09, 9.386, 16.722], [4.557, 8.388, 12.532], [8.625, 1.405, 6.322], [9.947, 1.495, 15.39], [2.862, 2.906, 7.362], [1.826, 6.92, 8.714], [10.411, 3.842, 6.272], [3.526, 8.545, 11.239], [6.499, 3.457, 7.595], [7.624, 4.631, 7.639], [4.256, 3.054, 6.44], [7.015, 5.874, 6.815], [8.949, 10.359, 5.899], [10.09, 7.114, 15.713], [7.37, 8.236, 5.773], [8.558, 1.331, 14.587], [3.783, 0.12, 7.469], [3.466, 4.807, 9.92], [3.461, 9.398, 6.437], [9.173, 5.94, 16.289], [7.291, 8.768, 8.98], [8.755, 1.414, 7.965], [9.462, 4.689, 15.249], [9.537, 2.022, 11.684], [7.651, 3.936, 10.458], [8.76, 1.474, 12.973], [6.036, 6.422, 10.68], [2.096, 7.242, 5.568], [6.136, 8.044, 8.089], [7.091, 1.838, 5.835], [3.134, 3.982, 14.07], [9.135, 4.276, 7.185], [0.604, 6.722, 6.056], [6.324, 7.329, 6.626], [3.176, 3.6, 8.82], [3.146, 1.82, 12.429], [1.431, 0.061, 13.407], [7.111, 2.47, 9.932], [7.843, 4.937, 9.203], [9.776, 2.42, 5.69], [7.12, 7.627, 10.202], [1.625, 8.365, 9.442], [1.421, 3.504, 6.855], [3.222, 7.095, 7.891], [8.959, 3.538, 11.338], [3.409, 7.758, 6.413], [8.639, 8.682, 8.02], [6.809, 2.988, 16.292], [4.869, 7.239, 5.904], [5.463, 9.694, 12.638], [10.0, 7.893, 5.791], [8.78, 8.806, 6.372], [1.97, 0.132, 10.758], [7.026, 10.352, 9.227], [6.783, 5.044, 11.295], [3.777, 3.308, 12.744], [5.438, 7.034, 12.051], [3.472, 4.236, 11.416], [5.224, 0.85, 7.244], [3.758, 9.966, 8.93], [0.621, 2.094, 11.855], [4.855, 5.73, 9.741], [0.204, 5.249, 5.435], [0.657, 6.54, 7.673], [2.748, 9.386, 10.1], [5.748, 2.313, 6.723], [9.152, 0.998, 10.476], [3.593, 3.767, 18.512], [3.337, 0.461, 18.643], [7.83, 2.209, 24.354], [8.925, 2.442, 19.916], [7.488, 5.894, 18.695], [4.885, 3.983, 20.158], [4.716, 7.396, 20.195], [7.601, 6.361, 16.521], [2.411, 5.362, 16.698], [2.58, 5.714, 24.348], [10.08, 7.47, 20.214], [10.272, 2.212, 24.297], [0.762, 0.494, 18.662], [7.832, 5.708, 24.349], [2.573, 9.213, 24.351], [10.226, 7.464, 22.34], [8.976, 7.461, 23.927], [0.915, 7.453, 18.671], [6.39, 9.209, 22.826], [0.88, 2.182, 20.687], [8.977, 0.458, 23.929], [0.89, 5.743, 20.634], [7.503, 3.955, 22.537], [3.627, 2.228, 20.482], [8.877, 9.254, 20.726], [3.724, 0.46, 23.927], [4.976, 0.459, 22.342], [7.505, 0.456, 22.541], [2.215, 2.167, 18.995], [4.976, 7.458, 22.34], [3.724, 7.462, 23.924], [3.726, 3.961, 23.928], [9.995, 0.528, 20.207], [6.045, 9.126, 20.811], [5.852, 4.233, 15.944], [1.14, 5.714, 22.821], [7.42, 9.172, 19.388], [6.106, 5.79, 20.646], [6.39, 5.708, 22.826], [7.504, 7.46, 22.539], [4.976, 3.959, 22.344], [10.227, 0.46, 22.341], [0.871, 9.237, 20.579], [10.273, 5.713, 24.294], [2.216, 5.785, 18.659], [6.039, 0.134, 18.819], [3.566, 9.152, 20.391], [2.254, 7.464, 22.532], [2.255, 0.463, 22.535], [6.164, 7.552, 18.704], [6.389, 2.206, 22.827], [7.178, 1.937, 18.813], [1.137, 9.213, 22.822], [6.145, 2.133, 20.595], [4.635, 0.412, 20.261], [10.268, 9.213, 24.296], [1.141, 2.212, 22.824], [2.579, 2.213, 24.352], [8.521, 0.283, 18.687], [8.826, 5.663, 20.25], [5.886, 1.967, 17.108], [6.493, 4.069, 18.834], [5.015, 9.209, 24.294], [8.977, 3.957, 23.924], [5.021, 2.209, 24.3], [5.022, 5.713, 24.3], [7.825, 9.209, 24.359], [2.255, 3.962, 22.537], [3.449, 7.519, 18.473], [10.101, 4.068, 20.268], [10.227, 3.958, 22.338], [2.151, 9.207, 18.84], [0.92, 3.877, 18.722], [9.431, 5.243, 17.767], [8.702, 7.739, 18.691], [7.656, 0.034, 14.878], [1.935, 2.332, 16.778], [3.604, 5.65, 20.202], [4.159, 0.872, 15.136], [7.399, 2.532, 14.799], [10.329, 3.32, 16.734], [1.748, 6.405, 14.325], [8.182, 2.896, 17.189], [6.932, 5.35, 13.945], [5.713, 0.998, 13.731], [5.352, 3.033, 12.928], [3.717, 3.607, 16.28], [9.711, 9.41, 16.599], [2.089, 0.59, 15.426], [4.864, 8.942, 16.42]]}, "notes_on_the_results": {"known_limit": "Where our DFT code holds a lanthanide's 4f shell in the core, it uses pslibrary's PAW files with an added f projector. That projector was set by agreement with VASP, so a repeat in VASP isn't wholly independent. "}, "run_times": ["melt and quench of 2 cells with the learned potential PET-MAD, 64 runs (162 atoms): 3,016 to 5,166 s each on 4 vCPUs (AMD EPYC, Intel Xeon).", "r²SCAN relaxation in our DFT code, 126 runs (162 atoms): 286 to 3,027 s each on 16 vCPUs (AMD EPYC, Intel Xeon).", "HSE06 single point in our DFT code, 4 runs (162 atoms): 567 to 840 s each on 16 vCPUs (AMD EPYC)."]}